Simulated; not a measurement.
{"formula": "La3N2S", "space_group": "P-3m1", "property": "plasma frequency and Fermi velocity", "method": {"name": "r²SCAN", "program": "The DFT code and BoltzTraP2 26.3.1", "known_error": "In our tests on 28 metals, its plasma frequencies missed the measured ones by 13% in the median and were mostly too high, most of all in the magnets Fe and FeSn, at 1.7 and 2.6 times the measured."}, "notes": ["BoltzTraP2 interpolated the bands from 449 irreducible k-points. The sums over the Fermi surface are at 300 K, without spin–orbit coupling. The plasma frequency is Drude's, unscreened. All electrons are taken to have one mean free path λ, which isn't calculated. Correlations that make electrons heavier are left out."], "structure": {"cell": {"a": 3.833, "c": 9.785}, "sites": [["La", "1a", 0, 0, 0], ["La", "2d", "1/3", "2/3", 0.2975], ["N", "2d", "1/3", "2/3", 0.8374], ["S", "1b", 0, 0, 0.5]], "relaxed_in": "r²SCAN", "starting_structure": "a calculated one from the Open Quantum Materials Database"}, "values": {"plasma_frequency_eV": 3.31, "rms_fermi_velocity_1e5_m_per_s": 6.24, "resistivity_times_mean_free_path_1e-16_ohm_m2": 28.3, "lowest_plasma_frequency_eV": 1.55, "highest_plasma_frequency_eV": 3.9, "resistivity_times_mean_free_path_along_best_axis_1e-16_ohm_m2": 20.5, "resistivity_times_mean_free_path_along_worst_axis_1e-16_ohm_m2": 117}, "ground_state": {"method": "r²SCAN", "program": "dft", "energy_above_hull_meV_per_atom": 0, "magnetic_order": "none"}, "notes_on_the_results": {"notes": ["The plasma frequency is 3.90 eV in the ab plane and 1.55 along c, with a root mean square of 3.31. On their own k-mesh, these sums have 0.22 states per eV and atom at the Fermi level.", "The resistivity times λ is 20.5 × 10⁻¹⁶ Ω m² in the ab plane and 117 along c, with a harmonic mean of 28.3."]}, "run_times": {"this_property": ["r²SCAN single point with band energies, 2 runs (6 atoms, 400 k-points): 14 s (bands at 69 k-points) and 19 s (bands at 204 k-points) on 4 vCPUs (AMD EPYC).", "r²SCAN single point with band energies, 3 runs (6 atoms, 400 k-points): from 9 s (bands at 320 k-points) to 10 s (bands at 449 k-points) on 16 vCPUs (AMD EPYC), summing to 28 s.", "BoltzTraP2, band interpolation and Boltzmann transport, 3 runs (6 atoms, 2 bands): from 4 s (69 irreducible k-points) to 4 s (449 irreducible k-points) on 4 vCPUs (AMD EPYC), summing to 12 s.", "Together these used 10 vCPU-minutes."]}}